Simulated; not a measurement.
{"formula": "BaSO4", "space_group": "Pnma", "property": "point defect", "of": {"defect": "C on O's site", "site": ["O", "4c", 0.4135, 0.25, 0.8941]}, "method": {"name": "r²SCAN supercell at one k-point, searched from several starting structures in PBEsol, corrected for its size, and set against HSE06's band edges", "program": "VASP 6.6.1, with our DFT code for the band edges and the permittivity, and pydefect 0.10.1 for the correction", "known_error": "Twenty-four acceptors' levels were 0.26 eV from measured ones on average, and mostly too deep; formation energies were 0.5 eV off for Schottky and Frenkel pairs, nearly all in halides, and a like calculation of neutral oxygen vacancies was 0.8 eV off."}, "notes": ["Each charge's spin was chosen at a k-point that splits degenerate levels, and in PBEsol unless another came close there, so a higher one may be the true one. Only the nearest neighbours are listed, so longer bonds may be left out.", "The remaining notes are on the crystal's structure and ground state.", "The gap in r²SCAN is typically 20 to 30% too narrow, by our tests."], "caution": "Some of these results are doubtful; see the notes after them.", "values": {"stable_charges": null, "transition_levels": null, "formation_energy_with_fermi_level_at_valence_band_top_eV": null, "formation_energy_with_fermi_level_in_mid_gap_eV": null}, "structure": {"cell": {"a": 8.905, "b": 5.454, "c": 7.177}, "sites": [["Ba", "4c", 0.1845, 0.25, 0.1578], ["S", "4c", 0.0635, 0.25, 0.6906], ["O", "4c", 0.1851, 0.25, 0.5502], ["O", "4c", 0.4135, 0.25, 0.8941], ["O", "8d", 0.0807, 0.0291, 0.8115]], "relaxed_in": "r²SCAN", "starting_structure": "a measured one from the Crystallography Open Database"}, "ground_state": {"method": "r²SCAN", "program": "our DFT code", "energy_above_hull_meV_per_atom": 0, "magnetic_order": "none"}, "notes_on_the_results": {"notes": ["Charges from +2 to −2 were calculated, in a supercell of 96 atoms whose images lie 11.4 Å apart. There, at one mean-value k-point, away from Γ, VASP relaxed 19 defect structures with PBEsol, and then, with r²SCAN, the best at each charge that the defect held. A relaxation stops, often at its first step in the second functional, once it is predicted to gain under 4 meV more in the first or 8 meV in the second, and that gain is counted. One that runs out of steps may have up to 50 meV left. The size correction (after Kumagai and Oba) uses a static permittivity of 8.5 to 16.0 by axis. Of three sites it is on the one that is lowest at a charge of −2, by 0.08 and 0.31 eV in PBEsol. Its other charges were started only there, and on another site its levels may differ.", "The band edges are HSE06's, by our DFT code, 8.1 eV apart. Aligned by the mean electrostatic potential, HSE06's valence-band top lies 0.84 eV below r²SCAN's, and its conduction-band bottom 0.32 eV above r²SCAN's, whose gap is 6.96 eV with the supercell's settings. Unless it is said below, a deep level stays put while those edges move, so its depth changes by that edge's shift.", "The defect's levels aren't settled, since at a charge of +2 a run didn't finish or didn't settle.", "The study goes on without counting those runs of the defect, so none of the numbers below is settled. As the Fermi level rises through the gap, the defect's charge goes from +2 to +1, then 0, then −1, then −2. (+2/+1) lies 1.88 eV above the valence-band top and 6.24 eV below the conduction-band bottom. (+1/0) lies 3.82 eV above the valence-band top and 4.30 eV below the conduction-band bottom. (0/−1) lies 4.37 eV above the valence-band top and 3.75 eV below the conduction-band bottom. (−1/−2) lies 4.97 eV above the valence-band top and 3.15 eV below the conduction-band bottom.", "At a charge of −2, it has 1 S at 1.54 Å, where O had 1 S at 1.47 Å. At a charge of −1, with one unpaired electron and 69% of the atoms' spin on one C, it has 1 S at 1.60 Å, where O had 1 S at 1.47 Å. At a charge of 0, with two unpaired electrons and 72% of the atoms' spin on one C, it has 1 S at 1.68 Å, where O had 1 S at 1.47 Å. At a charge of +1, with one unpaired electron and 92% of the atoms' spin on one S, one C and three O, it has 1 O at 1.18 Å, where O had 1 S at 1.47 Å (of which 1 S is now 2.02 Å away), and lies 1.7 Å off the site, and one S atom has moved 0.9 Å off its site. At a charge of +2, it has 1 O at 1.15 Å, where O had 1 S at 1.47 Å (of which 1 S is now 2.42 Å away), and lies 0.8 Å off the site, and one S atom has moved 1.3 Å off its site.", "Formation energy, not settled: 5.22 eV with the Fermi level in mid-gap (−0.48 eV at the valence-band top and −1.68 eV at the conduction-band bottom), under the conditions of growth that favour the defect most, with chemical potentials, counted from the elements at 0 K, of 0.00 eV for C and −2.42 eV for O, in equilibrium with elemental C, solid BaS₃ from the Materials Project and solid BaCO₃ from the Materials Project. Where the energy is below zero, the defect would form until it had moved the Fermi level.", "At a charge of +1 the defect can capture an electron from the conduction-band bottom, which frees 4.30 eV. Its luminescence isn't settled, since its levels aren't, so these numbers are only for information. The atoms then rearrange, by 11.2 amu^½ Å in mass-weighted distance, and give 1.98 eV to phonons, so the emission peaks at 2.32 eV. Of that relaxation, 0.47 eV is the correction for the cell's size, mostly for the ions' polarisation beyond it. The motion and its forces are only those within the cell. An atom moves by 1.5 Å or more, so that distance is too long if a like site lies nearer. By the forces that set off that motion, the phonons' mean energy is 104 meV, and so the Huang–Rhys factor is 19. That makes the band 1.07 eV wide at half its height in the cold, and 1.09 eV at 300 K. The two states' parabolas cross 0.68 eV up, which is the classical barrier to capture without light. Any error in HSE06's gap passes into these energies.", "At a charge of +2 at least one starting structure didn't settle, or rearranged the whole cell, and is left out.", "The remaining notes are on the crystal's structure and ground state.", "Learned potentials relaxed some other structures of this formula and put them higher, and DFT didn't calculate them, so one may still be lower."]}, "run_times": {"this_property": ["Our DFT code, r²SCAN single point (24 atoms, 36 k-points): 12 s on 4 vCPUs (AMD EPYC).", "Our DFT code, HSE06 single point with band energies (24 atoms, 16 k-points, bands at 2 k-points): 74 s on 16 vCPUs (AMD EPYC).", "Our DFT code, r²SCAN single point with band energies (24 atoms, 64 k-points, bands at 4 k-points): 21 s on 4 vCPUs (AMD EPYC).", "Our DFT code, r²SCAN DFPT Γ-point phonons, permittivity and Born charges with their ground state (24 atoms, 36 k-points, further k-points of its own for the field's response): 50 s on 16 vCPUs (AMD EPYC).", "pydefect, finite-size charge corrections, 18 runs: 2 to 6 s each on 4 vCPUs, summing to 75 s.", "Its runs, timed or not, include those on the perfect crystal, and any on an element, but not those behind its hull of competing phases."]}}